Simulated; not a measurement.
{"formula": "Al2O3", "space_group": "R-3c", "property": "a dopant's or impurity's charge states, levels and formation energy", "of": {"defect": "S on O's site"}, "series": ["Guests on O's site in Al2O3 (R-3c)", "S on O's site in different crystals"], "results": {"r²SCAN": {"method": {"name": "r²SCAN supercell at one k-point, searched from several starting structures in PBEsol, corrected for its size, and set against HSE06's band edges, with the energies of the states that are stable or nearly so from a larger supercell of 190 atoms", "program": "VASP 6.6.1 for the supercells and the alignment of the band edges, and our DFT code for the host's permittivities, gap in HSE06 and competing phases, with our own scripts for the search, the relaxations and the size correction", "known_error": "As it's run here, against 16 measured levels of s and p elements on a site (12 in Si or Ge), this method was 0.09 eV off on average, or 7% of the gap (34% at worst), where guessing mid-gap is 31% off. That passed our mark. It gave no value for 2 more. The tests of the method as it's run here weren't blind: the calculation, and our rules for which values count, were refined after results on those cases had been seen, though nothing was fitted to them. Formation energies were checked only for 8 interstitial 3d metals in Si, and were 0.43 eV (16%) from measured ones on average, and mostly too low.", "formation_energies": "They are VASP's, all lowered by 0.13 eV, which is our DFT code's difference from it on single points at a charge of 0, each with its own elements. That is because VASP's PAW files here are lighter."}, "values": {"host_band_gap_in_HSE06_eV": 8.11, "stable_charges": [5, 4, 0], "further_charges_may_be_stable": true, "transition_levels": [{"charges": "+5/+4", "above_valence_band_eV": 1.24, "below_conduction_band_eV": 6.87}, {"charges": "+4/0", "above_valence_band_eV": 2.03, "below_conduction_band_eV": 6.08}], "formation_energy_with_fermi_level_at_valence_band_top_eV": {"+6": -5.68, "+5": -5.78, "+4": -4.54, "+2": -0.06, "+1": 1.59, "0": 3.59}, "formation_energy_with_fermi_level_in_mid_gap_eV": 3.59, "growth_for_these_energies": {"favours_the_defect": "most", "chemical_potentials_from_elements_at_0_K_eV": {"S": 0.0, "O": -3.44}, "in_equilibrium_with": ["solid Al₂S₃ from the Materials Project"]}, "unpaired_electrons": {"+5": 1, "+4": 0, "0": 0}, "capture_of_a_carrier": {"charge_before": 1, "captures": "electron", "zero_phonon_line_eV": 6.12, "relaxation_energy_eV": 1.13, "mean_phonon_energy_meV": 81, "huang_rhys_factor": 14.0, "classical_barrier_to_nonradiative_capture_eV": 5.51, "emission_peak_if_radiative_eV": 4.99, "emission_width_at_300_K_eV": 0.74}}, "bader_charges": {"method": "Bader's partition of r²SCAN's density in our DFT code, on VASP's structures and spins, in units of e. They are usually much smaller than formal charges.", "by_the_cell's_charge": {"+5": {"guest": 1.84, "atom_that_it_replaces": -1.73, "nearest_neighbours": [{"element": "O", "count": 2, "mean_charge": -1.44, "in_the_perfect_crystal": -1.73}]}, "+4": {"guest": 1.12, "atom_that_it_replaces": -1.73, "nearest_neighbours": [{"element": "O", "count": 2, "mean_charge": -1.46, "in_the_perfect_crystal": -1.73}]}, "0": {"guest": -1.67, "atom_that_it_replaces": -1.73, "nearest_neighbours": [{"element": "Al", "count": 4, "mean_charge": 2.57, "in_the_perfect_crystal": 2.6}]}}}, "second_code": {"method": "Our DFT code repeated the stable states in r²SCAN as single points on VASP's structures and spins, with its own PAW files and its own energies of the elements. It then searched each for a lower electronic state, with the spin free and the atoms held. The structures, the band edges, any change in a larger supercell and any hydrogen-like estimate are taken from the first calculation, so those aren't checked.", "levels_above_valence_band": {"(+5/+4)": {"VASP_eV": 1.24, "dft_eV": 1.24, "difference_as_percent_of_the_gap": 0.0}, "(+4/0)": {"VASP_eV": 2.03, "dft_eV": 2.06, "difference_as_percent_of_the_gap": 0.3}}, "formation_energy_from_the_elements_in_mid_gap": {"VASP_eV": 7.15, "dft_eV": 7.03, "difference_as_percent": -1.8}, "search_by_charge": {"+5": "It found no state more than 0.05 eV lower.", "+4": "It found no state more than 0.05 eV lower.", "0": "It found no state more than 0.05 eV lower."}}, "g0w0": {"method": "Our DFT code ran G₀W₀ from r²SCAN, without spin–orbit coupling, on the host's own cell, with a k-mesh of 3×3×3, and on the defect's closed shells, with the supercell's 80 sites and one k-point. A closed shell's quasiparticle gives the level with the atoms held, and our own code corrects that for the cell's size, taking its charge as a point. VASP's energy of the relaxation that follows is added where an electron leaves, and subtracted where one arrives. A level that takes several electrons at once is the mean of its steps. These levels weren't converged in the cell's size or checked against measurements, and a d or f level can depend strongly on the functional from which G₀W₀ starts.", "host's_gap_eV": 9.68, "levels": {"(+5/+4)": {"r²SCAN's_level_as_percent_of_HSE06's_gap": 15, "G₀W₀'s_level_above_its_valence_band_eV": 1.6, "as_percent_of_its_gap": 17, "steps": [{"from_charge": 4, "to_charge": 5, "G₀W₀'s_level_with_the_atoms_held_eV": 0.31, "r²SCAN's_relaxation_energy_eV": 1.45, "change_in_a_larger_supercell_eV": -0.15}]}, "(+4/0)": {"r²SCAN's_level_as_percent_of_HSE06's_gap": 25, "G₀W₀'s_level_above_its_valence_band_eV": 2.53, "as_percent_of_its_gap": 26, "steps": [{"from_charge": 4, "to_charge": 3, "G₀W₀'s_level_with_the_atoms_held_eV": 6.54, "r²SCAN's_relaxation_energy_eV": 2.15, "change_in_a_larger_supercell_eV": 0.05}, {"from_charge": 2, "to_charge": 3, "G₀W₀'s_level_with_the_atoms_held_eV": -0.17, "r²SCAN's_relaxation_energy_eV": 1.11}, {"from_charge": 2, "to_charge": 1, "G₀W₀'s_level_with_the_atoms_held_eV": 5.73, "r²SCAN's_relaxation_energy_eV": 3.31, "change_in_a_larger_supercell_eV": -0.03}, {"from_charge": 0, "to_charge": 1, "G₀W₀'s_level_with_the_atoms_held_eV": 1.39, "r²SCAN's_relaxation_energy_eV": 0.98, "change_in_a_larger_supercell_eV": -0.02}]}}}}, "HSE06": {"method": {"name": "HSE06 supercell at one k-point, with the atoms relaxed from where r²SCAN left them after a search in PBEsol, and corrected for its size, with r²SCAN's changes of energy in a larger supercell of 190 atoms", "program": "Our DFT code, after the semilocal runs in VASP 6.6.1, with our own scripts for the search, the relaxations and the size correction", "known_error": "As it's run here, against 18 measured levels of s and p elements on a site (13 in Si or Ge), this method was 0.08 eV off on average, or 9% of the gap (36% at worst), and mostly too high, where guessing mid-gap is 32% off. That passed our mark. The tests of the method as it's run here weren't blind: the calculation, and our rules for which values count, were refined after results on those cases had been seen, though nothing was fitted to them."}, "values": {"host_band_gap_eV": 8.12, "stable_charges": [5, 4, 0], "transition_levels": [{"charges": "+5/+4", "above_valence_band_eV": 1.09, "below_conduction_band_eV": 7.03}, {"charges": "+4/0", "above_valence_band_eV": 2.04, "below_conduction_band_eV": 6.08}]}}, "DD-RSH-CAM": {"method": {"name": "DD-RSH-CAM supercell at one k-point, with the atoms relaxed from where r²SCAN left them after a search in PBEsol, and corrected for its size, with r²SCAN's changes of energy in a larger supercell of 190 atoms", "program": "Our DFT code, after the semilocal runs in VASP 6.6.1, with our own scripts for the search, the relaxations and the size correction", "known_error": "As it's run here, against 16 measured levels of s and p elements on a site (13 in Si or Ge), this method was 0.10 eV off on average, or 10% of the gap (42% at worst), and mostly too high, where guessing mid-gap is 31% off. That passed our mark. It gave no value for 2 more. The tests of the method as it's run here weren't blind: the calculation, and our rules for which values count, were refined after results on those cases had been seen, though nothing was fitted to them."}, "values": {"host_band_gap_eV": 9.99, "stable_charges": [6, 5, 4, 0], "further_charges_may_be_stable": true, "transition_levels": [{"charges": "+6/+5", "above_valence_band_eV": 0.79, "below_conduction_band_eV": 9.2}, {"charges": "+5/+4", "above_valence_band_eV": 2.36, "below_conduction_band_eV": 7.63}, {"charges": "+4/0", "above_valence_band_eV": 3.35, "below_conduction_band_eV": 6.64}]}}}, "agreement": "The functionals r²SCAN, HSE06 and DD-RSH-CAM agree that this defect can turn positive (a donor level), but not on its charges: in r²SCAN and HSE06 it is stable at a charge of +5, +4 and 0; in DD-RSH-CAM at +6, +5, +4 and 0. A level counts here however deep it is, and needn't dope the crystal. Further charges may be stable in r²SCAN and DD-RSH-CAM. Of the levels that can be compared, (+5/+4) differs most: r²SCAN, HSE06 and DD-RSH-CAM put it 15%, 13% and 24% of the way up their gaps, and differ by 11% of the gap. These results aren't independent: the hybrids start from r²SCAN's structures and spins, or from each other's, and try no other charge, and r²SCAN takes HSE06's band edges.", "formation_energy_from_the_elements_in_mid_gap": {"about": "The guest comes from its element at 0 K, and any atom that it replaces returns to its own, so no compound limits their chemical potentials. The Fermi level is in the middle of HSE06's gap, and each method has its own lowest charge there. The elements have r²SCAN's structures and magnetic orders in each method, but for weak moments and moves worth under 0.05 eV, and any change that r²SCAN found in a larger supercell is added in each. Unless it's noted otherwise, the r²SCAN and rev-vdW-DF2 values are VASP's, shifted by our DFT code's difference from it on single points in r²SCAN. The HSE06 value comes from the same code and supercells as its levels, with no dispersion forces. The rev-vdW-DF2 value comes from single points in VASP on r²SCAN's structures and spins, at each charge within 0.5 eV of the lowest in r²SCAN. HSE06's and rev-vdW-DF2's formation energies haven't been checked against measurements.", "r²SCAN": {"program": "VASP, shifted towards our DFT code", "charge": 0, "energy_eV": 7.03}, "HSE06": {"program": "our DFT code", "charge": 0, "energy_eV": 6.72, "by_charge_with_fermi_level_at_valence_band_top_eV": {"+5": -2.55, "+4": -1.46, "0": 6.72}}, "rev-vdW-DF2": {"program": "VASP, shifted towards our DFT code", "charge": 0, "energy_eV": 7.02}, "agreement": {"on_the_sign": "they agree", "spread_eV": 0.31, "spread_as_percent_of_the_mean_size": 4}}, "explaining_quantities": {"about": "These are for the first supercell, and the charges that came out stable, except those whose energy is only an estimate. Each functional relaxes from the last one's structure, and stops once it's predicted to gain under 8 meV more (16 in r²SCAN, after its first step), so distances may be a few hundredths of an Å off its own minimum, or still the last one's. One k-point can split bonds that should be equal, by as much as 6% for a soft centre in a narrow gap, and so a splitting of that size doesn't show a real distortion. A guest's move off its site may be false too. Orbitals are Kohn–Sham ones at the supercell's one k-point, which misses the band edges, and count from that functional's own valence-band top with no correction for the cell's charge, so they aren't transition levels. The nearest atoms needn't all be bonded.", "host_band_edges_on_r²SCAN's_structure_with_the_mean_potentials_aligned": {"r²SCAN": {"valence_band_top_eV": 0.0, "conduction_band_bottom_eV": 7.15}, "HSE06": {"valence_band_top_eV": -0.88, "conduction_band_bottom_eV": 7.23}}, "host_static_permittivity_in_r²SCAN_principal_values": [9.4, 9.4, 11.4], "r²SCAN": {"moments_and_shares": "within VASP's atomic spheres", "nearest_atoms_of_the_replaced_atom_Å": {"Al": [1.86, 1.86, 1.97, 1.97]}, "by_charge": {"+5": {"nearest_atoms_Å": {"O": [1.53, 1.53, 2.64, 2.65]}, "guest_off_its_site_Å": 1.37, "largest_move_of_a_host_atom_Å": 1.58, "the_cell's_moment_μB": 1, "moment_on_the_guest_μB": 0.41, "highest_filled_orbital": {"eV": 0.9, "percent_on_the_guest": 42}, "lowest_empty_orbital": {"eV": 2.57, "percent_on_the_guest": 53}}, "+4": {"nearest_atoms_Å": {"O": [1.6, 1.61, 2.58], "Al": [2.39]}, "guest_off_its_site_Å": 1.37, "largest_move_of_a_host_atom_Å": 1.51, "the_cell's_moment_μB": 0, "highest_filled_orbital": {"eV": 1.66, "percent_on_the_guest": 44}, "lowest_empty_orbital": {"eV": 5.47, "percent_on_the_guest": 30}}, "0": {"no_atom_moved_in_this_functional": true, "nearest_atoms_Å": {"Al": [2.09, 2.09, 2.18, 2.18]}, "guest_off_its_site_Å": 0.13, "largest_move_of_a_host_atom_Å": 0.29, "the_cell's_moment_μB": 0, "highest_filled_orbital": {"eV": 1.23, "percent_on_the_guest": 53}, "lowest_empty_orbital": {"eV": 8.15, "percent_on_the_guest": 1}}}}, "HSE06": {"moments_and_shares": "Hirshfeld's and Voronoi's, in our DFT code", "nearest_atoms_of_the_replaced_atom_Å": {"Al": [1.86, 1.86, 1.97, 1.97]}, "by_charge": {"+5": {"nearest_atoms_Å": {"O": [1.52, 1.53, 2.66, 2.67]}, "guest_off_its_site_Å": 1.37, "largest_move_of_a_host_atom_Å": 1.58, "the_cell's_moment_μB": 1, "moment_on_the_guest_μB": 0.52, "highest_filled_orbital": {"eV": 1.1, "percent_on_the_guest": 44}, "lowest_empty_orbital": {"eV": 3.69, "percent_on_the_guest": 52}}, "+4": {"nearest_atoms_Å": {"O": [1.59, 1.6, 2.58], "Al": [2.39]}, "guest_off_its_site_Å": 1.36, "largest_move_of_a_host_atom_Å": 1.51, "the_cell's_moment_μB": 0, "highest_filled_orbital": {"eV": 1.82, "percent_on_the_guest": 45}, "lowest_empty_orbital": {"eV": 6.7, "percent_on_the_guest": 29}}, "0": {"nearest_atoms_Å": {"Al": [2.1, 2.1, 2.18, 2.18]}, "guest_off_its_site_Å": 0.12, "largest_move_of_a_host_atom_Å": 0.3, "the_cell's_moment_μB": 0, "highest_filled_orbital": {"eV": 1.42, "percent_on_the_guest": 53}, "lowest_empty_orbital": {"eV": 9.14, "percent_on_the_guest": 1}}}}, "DD-RSH-CAM": {"moments_and_shares": "Hirshfeld's and Voronoi's, in our DFT code", "nearest_atoms_of_the_replaced_atom_Å": {"Al": [1.86, 1.86, 1.97, 1.97]}, "by_charge": {"+6": {"nearest_atoms_Å": {"O": [1.44, 1.44, 2.54, 2.65]}, "guest_off_its_site_Å": 1.41, "largest_move_of_a_host_atom_Å": 1.65, "the_cell's_moment_μB": 0, "highest_filled_orbital": {"eV": -0.23, "percent_on_the_guest": 0}, "lowest_empty_orbital": {"eV": 4.36, "percent_on_the_guest": 51}}, "+5": {"nearest_atoms_Å": {"O": [1.5, 1.5, 2.69, 2.71]}, "guest_off_its_site_Å": 1.4, "largest_move_of_a_host_atom_Å": 1.59, "the_cell's_moment_μB": 1, "moment_on_the_guest_μB": 0.54, "highest_filled_orbital": {"eV": 1.29, "percent_on_the_guest": 47}, "lowest_empty_orbital": {"eV": 5.9, "percent_on_the_guest": 54}}, "+4": {"nearest_atoms_Å": {"O": [1.58, 1.59, 2.61], "Al": [2.38]}, "guest_off_its_site_Å": 1.38, "largest_move_of_a_host_atom_Å": 1.52, "the_cell's_moment_μB": 0, "highest_filled_orbital": {"eV": 2.12, "percent_on_the_guest": 48}, "lowest_empty_orbital": {"eV": 8.78, "percent_on_the_guest": 26}}, "0": {"nearest_atoms_Å": {"Al": [2.1, 2.1, 2.18, 2.18]}, "guest_off_its_site_Å": 0.12, "largest_move_of_a_host_atom_Å": 0.3, "the_cell's_moment_μB": 0, "highest_filled_orbital": {"eV": 1.66, "percent_on_the_guest": 55}, "lowest_empty_orbital": {"eV": 11.1, "percent_on_the_guest": 1}}}}}, "structure": {"host": {"relaxed_in": "r²SCAN", "relaxed_by": "our DFT code", "cell": {"a": 4.759, "c": 12.996}, "sites": [["Al", "12c", 0, 0, 0.1481], ["O", "18e", 0.3064, 0, 0.25]], "starting_structure": "a measured one from the Crystallography Open Database"}, "defect_in_r²SCAN": {"supercell_vectors_Å": [[-4.759, -8.244, 0.0], [-9.519, 0.0, 0.0], [-4.759, -2.748, -8.664]], "the_16_nearest_atoms_from_the_guest_by_charge_Å": {"+5": [["O", -0.89, 1.23, 0.16], ["O", -0.87, -1.26, 0.12], ["O", 0.64, -1.49, -2.09], ["O", 0.84, 1.4, -2.09], ["O", -1.76, 0.12, -2.1], ["Al", -0.09, 0.01, -2.79], ["O", 0.64, 1.48, 2.32], ["O", 0.84, -1.39, 2.31], ["Al", -0.06, -2.79, -0.81], ["O", -1.77, -0.12, 2.34], ["Al", 2.37, 1.53, -0.88], ["Al", -0.06, 2.77, 1.05], ["Al", -0.1, -0.01, 3.0], ["Al", -2.56, 1.36, -0.81], ["Al", 2.35, -1.53, 1.12], ["Al", -2.55, -1.36, 1.05]], "+4": [["O", -0.92, 1.25, 0.36], ["O", -0.85, -1.33, 0.34], ["Al", -0.12, 0.01, -2.39], ["O", 0.86, 1.46, -1.94], ["O", 0.63, -1.57, -1.95], ["O", -1.85, 0.12, -1.94], ["Al", -0.1, -2.79, -0.61], ["Al", 2.34, 1.53, -0.69], ["Al", -2.56, 1.35, -0.6], ["O", 0.81, -1.4, 2.5], ["O", 0.61, 1.49, 2.51], ["Al", -0.1, 2.73, 1.21], ["Al", 2.28, -1.5, 1.28], ["O", -1.8, -0.12, 2.52], ["Al", -2.52, -1.35, 1.2], ["Al", -0.13, -0.01, 3.13]], "0": [["Al", 0.94, 1.59, -0.97], ["Al", 0.94, -1.59, 0.96], ["Al", -1.66, 0.04, -1.42], ["Al", -1.66, -0.04, 1.41], ["O", -2.36, 1.28, -0.01], ["O", -2.36, -1.28, 0.01], ["O", -0.66, -1.42, 2.23], ["O", -0.66, 1.42, -2.23], ["O", 1.58, 0.17, -2.23], ["O", 1.58, -0.17, 2.23], ["O", -0.89, 1.48, 2.2], ["O", -0.89, -1.48, -2.21], ["O", 2.51, 1.3, -0.04], ["O", 2.52, -1.3, 0.04], ["O", 0.07, -2.93, 0.03], ["O", 0.07, 2.93, -0.03]]}}}, "notes": {"on all the methods": ["Charges from +6 to −2 were calculated, in a supercell of 80 atoms whose images lie 9.5 Å apart. There, at one mean-value k-point, away from Γ, VASP relaxed 126 defect structures with PBEsol, and then, with r²SCAN, the best at each charge that the defect held. A relaxation stops, often at its first step in the second functional, once it is predicted to gain under 4 meV more in the first or 8 meV in the second (16 after its first step), and that gain is counted. One that runs out of steps may have up to 50 meV left. The size correction (after Kumagai and Oba) uses a static permittivity of 9.4 to 11.4 by axis. Of the structures in PBEsol, 56 began from random distortions, at charges of +6, +4, +3, +2, +1 and 0. Where PBEsol left other forms near the best there, the lowest few were relaxed in r²SCAN too. Last, 17 in PBEsol began from the best structure of a nearby charge. That stage, with its finds carried to nearby charges, lowered the first supercell's own state by 3.00 eV at +6, 4.06 eV at +5 and 2.06 eV at +4.", "An electron that might trap itself beside it wasn't sought.", "Only the nearest neighbours are listed, so longer bonds may be left out.", "Every value leaves out spin–orbit coupling, which in r²SCAN hardly changes the host's gap.", "The host was relaxed with its symmetry kept. On a coarser k-mesh that both codes took, VASP's gap with the supercell's PAW files differs from our DFT code's in HSE06 by −0.025 eV (−0.3%), and in DD-RSH-CAM by −0.117 eV (−1.2%). The conduction-band bottom is set by our DFT code's gap, so depths below it from VASP's cells would change by as much against VASP's own.", "DD-RSH-CAM's share of exact exchange comes from the electronic permittivity in r²SCAN, and wasn't made self-consistent. Fitted to the screening in the random-phase approximation on r²SCAN's bands, its inverse range is 1.56 Å⁻¹.", "The search can still miss a lower structure. In 91 settled defects of a random sample, twelve further random starting structures at each charge that they held lowered the least energy at some Fermi level by over 0.1 eV in 11, in r²SCAN's first supercell. The median of those falls was 0.4 eV (17% of the gap), and the largest 1.9 eV. Counting unstable charges too, 27 of 424 states fell by over 0.1 eV. This record's values include no such further random structures.", "To scale any error here, 0.1 eV is 1.2% of this crystal's gap in HSE06. The tests and other runs of ours that the methods' notes cite mostly used earlier builds of the programs."], "on r²SCAN": ["Aligned by the mean electrostatic potential, HSE06's valence-band top lies 0.88 eV below r²SCAN's, and its conduction-band bottom 0.07 eV above r²SCAN's, whose gap is 7.15 eV with the supercell's settings. Unless it is said below, a deep level stays put while those edges move, so its depth changes by that edge's shift.", "With r²SCAN, VASP also relaxed the states that are stable or nearly so in a larger supercell, of 190 atoms whose images lie 12.7 Å apart, and corrected them likewise. That changed their energies by +0.05 eV at +6, +0.07 eV at +5, −0.08 eV at +4, −0.03 eV at +3, −0.03 eV at +2, −0.07 eV at +1 and −0.08 eV at 0. The results include those changes, while the structures and the relaxation that follows a capture are the first cell's. Any other charge takes the change of the nearest one that was repeated. Counting from the valence-band top, the first cell alone gave (+5/+4) at 1.39 eV; (+4/0) at 2.03 eV. A still larger cell might move (+5/+4) by up to as much again, either way.", "The level (+4/0) takes more than one electron at once (negative U), and there the charge +3 lies 1.54 eV higher, +2 lies 0.41 eV higher and +1 lies 0.04 eV higher.", "At a charge of 0, it has 4 Al at 2.09 to 2.18 Å, where O had 4 Al at 1.86 to 1.97 Å. At a charge of +4, it has 2 O at 1.60 Å, where O had 4 Al at 1.86 to 1.97 Å (of which 4 Al are now 2.39 to 3.13 Å away), and lies 1.4 Å off the site, and 2 Al atoms have moved 1.4 to 1.5 Å away from the defect's site. At a charge of +5, with one unpaired electron and 53% of the atoms' spin on one S, it has 2 O at 1.53 Å, where O had 4 Al at 1.86 to 1.97 Å (of which 4 Al are now 2.79 to 3.02 Å away), and lies 1.4 Å off the site, and 2 Al atoms have moved 1.6 Å away from the defect's site.", "At a charge of +2 it or the atoms near it can rearrange, but the best such structure that was found misses being stable by 0.41 eV where it comes nearest: it has 1 O at 1.74 Å and 1 Al at 2.13 Å, where O had 4 Al at 1.86 to 1.97 Å (of which 3 Al are now 2.19 to 2.42 Å away), and lies 0.4 Å off the site.", "At a charge of +1 the defect can capture an electron from the conduction-band bottom, which frees 6.12 eV. The atoms then move, by 1.1 amu^½ Å in mass-weighted distance, and give 1.13 eV to phonons, so the emission peaks at 4.99 eV. Of that relaxation, 0.48 eV is the correction for the cell's size, mostly for the ions' polarisation beyond it. The motion and its forces are only those within the cell. By the forces that set off that motion, the phonons' mean energy is 81 meV, and so the Huang–Rhys factor is 14. That makes the band 0.71 eV wide at half its height in the cold, and 0.74 eV at 300 K. The two states' parabolas cross 5.5 eV up, which is the classical barrier to capture without light. Any error in HSE06's gap passes into these energies. This capture is at the level (+1/0), 1.99 eV above the valence-band top and 6.12 eV below the conduction-band bottom. That isn't among the levels above, since the state at a charge of +1 misses being stable by 0.04 eV where it comes nearest. In that state, with one unpaired electron and 56% of the atoms' spin on one S, it has 4 Al at 2.11 to 2.27 Å, where O had 4 Al at 1.86 to 1.97 Å. Stiff modes rule the phonons' mean energy, so the Huang–Rhys factor is a lower bound. In our tests of an earlier version of this method in GaN, emission peaks were 0.15 to 0.9 eV too low, or 4 to 26% of its gap.", "At a charge of +5 the correction for the cell's size is 4.9 eV. It takes the charge as a point, and hasn't been tested here at so high a charge, so what rests on that state is less sure than usual.", "With the Fermi level at the valence-band top, the formation energy is −0.97 eV at a charge of +3. By these runs that charge is never stable.", "O₂ is taken as no richer than at 1000 K and 1 bar, and all else is at 0 K. With the Fermi level less than 1.16 eV above the valence-band top its energy is below zero, so it would form until it had pushed the Fermi level back.", "The size correction reaches 7.1 eV in the first supercell, so the energy at a charge of +6, +5 and +4 is less sure. HSE06 often makes so wide a gap too narrow, by a few tenths of an eV or, in the widest, by over 2 eV, so levels may lie further from one edge or both than is given, and one just inside the true gap may be missed. The edges' error also passes into the formation energies of charged states, and of those with a shallow or localised carrier.", "The chemical potentials rest on energies at 0 K in r²SCAN, by our DFT code, of the elements, the host and any competing phases, each relaxed within its symmetry and searched for lower magnetic states in small cells. Those phases were picked from lists of known and predicted crystals by earlier calculations and learned potentials' estimates, so one may have been missed. Unmeasured cells that seem to be only the host with a little of the guest weren't counted.", "The formation energy depends only on the difference between the two chemical potentials, and other pairs may give the same."], "on HSE06": ["Our DFT code then relaxed the perfect cell and seven of the defect's structures in HSE06, on the same lattice. The perfect cell's atoms hardly moved. The valence-band top and the gap of 8.12 eV are HSE06's by our DFT code for the crystal's own cell, whose atoms were relaxed likewise, but on a k-mesh and with its symmetry kept. That widened the gap by 0.01 eV.", "At each structure's end our DFT code searched for a lower electronic state, with the net spin free. The atoms were held in that search, so it can miss a state that is lower only once they have moved. For the states that count it found none more than 0.03 eV lower.", "With r²SCAN, VASP also relaxed the states that are stable or nearly so in a larger supercell, of 190 atoms whose images lie 12.7 Å apart, and corrected them likewise. That changed their energies by +0.05 eV at +6, +0.07 eV at +5, −0.08 eV at +4, −0.03 eV at +3, −0.03 eV at +2, −0.07 eV at +1 and −0.08 eV at 0. HSE06 wasn't run in that cell, and its energies at those charges are given the same changes. A still larger cell might move a level by up to as much again, either way. Any other charge takes the change of the nearest one that was repeated.", "As the Fermi level rises through the gap, the defect's charge goes from +5 to +4, then 0. (+5/+4) lies 1.09 eV above the valence-band top and 7.03 eV below the conduction-band bottom. (+4/0) lies 2.04 eV above the valence-band top and 6.08 eV below the conduction-band bottom. It takes more than one electron at once (negative U), and there the charge +3 lies 1.79 eV higher, +2 lies 0.47 eV higher and +1 lies 0.28 eV higher. No negative state was found to be stable in the gap.", "Counting from the valence-band top, the study from r²SCAN's energies, in HSE06's gap of 8.11 eV on r²SCAN's structure, has (+5/+4) at 1.24 eV; (+4/0) at 2.03 eV.", "At a charge of 0, it has 4 Al at 2.10 to 2.18 Å, where O had 4 Al at 1.86 to 1.97 Å. At a charge of +4, it has 2 O at 1.59 Å, where O had 4 Al at 1.86 to 1.97 Å (of which 4 Al are now 2.39 to 3.13 Å away), and lies 1.4 Å off the site, and 2 Al atoms have moved 1.3 to 1.5 Å away from the defect's site. At a charge of +5, with one unpaired electron and 52% of the atoms' spin on one S, it has 2 O at 1.53 Å, where O had 4 Al at 1.86 to 1.97 Å (of which 4 Al are now 2.80 to 3.02 Å away), and lies 1.4 Å off the site, and 2 Al atoms have moved 1.6 Å away from the defect's site.", "At a charge of +2 it can rearrange, but the best such structure that was found misses being stable by 0.47 eV where it comes nearest: it has 1 O at 1.71 Å, where O had 4 Al at 1.86 to 1.97 Å (of which 4 Al are now 2.13 to 2.42 Å away), and lies 0.4 Å off the site, and one O atom has moved 0.7 Å towards the defect's site.", "The defect's own relaxation in HSE06 gained 0.03 eV at +6, 0.01 eV at +5, 0.02 eV at +4, 0.03 eV at +3, 0.02 eV at +2, 0.01 eV at +1 and 0.01 eV at 0.", "The following capture's numbers are only for information, and aren't settled, since one of its two states isn't counted as stable. At a charge of +1 the defect can capture an electron from the conduction-band bottom, which frees 6.35 eV. The atoms then move, by 1.2 amu^½ Å in mass-weighted distance, and give 1.22 eV to phonons, so the emission peaks at 5.14 eV. Of that relaxation, 0.49 eV is the correction for the cell's size, mostly for the ions' polarisation beyond it. The motion and its forces are only those within the cell. By the forces that set off that motion, the phonons' mean energy is 82 meV, and so the Huang–Rhys factor is 15. That makes the band 0.74 eV wide at half its height in the cold, and 0.78 eV at 300 K. The two states' parabolas cross 5.4 eV up, which is the classical barrier to capture without light. Any error in HSE06's gap passes into these energies. This capture is at the level (+1/0), 1.77 eV above the valence-band top and 6.35 eV below the conduction-band bottom. That isn't among the levels above, since the state at a charge of +1 misses being stable by 0.28 eV where it comes nearest. In that state, with one unpaired electron and 57% of the atoms' spin on one S, it has 4 Al at 2.12 to 2.28 Å, where O had 4 Al at 1.86 to 1.97 Å.", "At a charge of +5 the correction for the cell's size is 3.7 eV. It takes the charge as a point, and hasn't been tested here at so high a charge, so what rests on that state is less sure than usual.", "HSE06 often makes so wide a gap too narrow, by a few tenths of an eV or, in the widest, by over 2 eV, so levels may lie further from one edge or both than is given, and one just inside the true gap may be missed."], "on DD-RSH-CAM": ["Our DFT code then relaxed the perfect cell and seven of the defect's structures in DD-RSH-CAM, on the same lattice. The perfect cell's atoms hardly moved. The valence-band top and the gap of 9.99 eV are DD-RSH-CAM's by our DFT code for the crystal's own cell, whose atoms were relaxed likewise, but on a k-mesh and with its symmetry kept. That widened the gap by 0.01 eV. DD-RSH-CAM's share of exact exchange falls from 100% at short range to 32% at long range, which is the inverse of the crystal's electronic permittivity, and is half way between at 0.3 Å.", "At each structure's end our DFT code searched for a lower electronic state, with the net spin free. The atoms were held in that search, so it can miss a state that is lower only once they have moved. For the states that count it found none more than 0.03 eV lower.", "With r²SCAN, VASP also relaxed the states that are stable or nearly so in a larger supercell, of 190 atoms whose images lie 12.7 Å apart, and corrected them likewise. That changed their energies by +0.05 eV at +6, +0.07 eV at +5, −0.08 eV at +4, −0.03 eV at +3, −0.03 eV at +2, −0.07 eV at +1 and −0.08 eV at 0. DD-RSH-CAM wasn't run in that cell, and its energies at those charges are given the same changes. A still larger cell might move a level by up to as much again, either way. Any other charge takes the change of the nearest one that was repeated.", "As the Fermi level rises through the gap, the defect's charge goes from +6 to +5, then +4, then 0. (+6/+5) lies 0.79 eV above the valence-band top and 9.20 eV below the conduction-band bottom. (+5/+4) lies 2.36 eV above the valence-band top and 7.63 eV below the conduction-band bottom. (+4/0) lies 3.35 eV above the valence-band top and 6.64 eV below the conduction-band bottom. It takes more than one electron at once (negative U), and there the charge +3 lies 1.83 eV higher, +2 lies 0.52 eV higher and +1 lies 0.41 eV higher. No negative state was found to be stable in the gap.", "Counting from the valence-band top, the study from r²SCAN's energies, in HSE06's gap of 8.1 eV, has (+5/+4) at 1.24 eV; (+4/0) at 2.03 eV. That puts (+5/+4) 6.87 eV and (+4/0) 6.08 eV below HSE06's conduction-band bottom.", "At a charge of 0, it has 4 Al at 2.10 to 2.18 Å, where O had 4 Al at 1.86 to 1.97 Å. At a charge of +4, it has 2 O at 1.58 Å, where O had 4 Al at 1.86 to 1.97 Å (of which 4 Al are now 2.38 to 3.12 Å away), and lies 1.4 Å off the site, and 2 Al atoms have moved 1.3 to 1.5 Å away from the defect's site. At a charge of +5, with one unpaired electron and 54% of the atoms' spin on one S, it has 2 O at 1.50 Å, where O had 4 Al at 1.86 to 1.97 Å (of which 4 Al are now 2.82 to 3.07 Å away), and lies 1.4 Å off the site, and 2 Al atoms have moved 1.6 Å away from the defect's site. At a charge of +6, it has 2 O at 1.44 Å, where O had 4 Al at 1.86 to 1.97 Å (of which 4 Al are now 2.86 to 3.09 Å away), and lies 1.4 Å off the site, and 2 Al atoms have moved 1.6 Å away from the defect's site.", "At a charge of +2 it can rearrange, but the best such structure that was found misses being stable by 0.52 eV where it comes nearest: it has 1 O at 1.68 Å, where O had 4 Al at 1.86 to 1.97 Å (of which 4 Al are now 2.14 to 2.42 Å away), and lies 0.4 Å off the site, and one O atom has moved 0.7 Å towards the defect's site.", "The defect's own relaxation in DD-RSH-CAM gained 0.14 eV at +6, 0.07 eV at +5, 0.07 eV at +4, 0.09 eV at +3, 0.08 eV at +2, 0.05 eV at +1 and 0.02 eV at 0.", "The following capture's numbers are only for information, and aren't settled, since one of its two states isn't counted as stable. At a charge of +1 the defect can capture an electron from the conduction-band bottom, which frees 7.05 eV. The atoms then move, by 1.3 amu^½ Å in mass-weighted distance, and give 1.32 eV to phonons, so the emission peaks at 5.73 eV. Of that relaxation, 0.50 eV is the correction for the cell's size, mostly for the ions' polarisation beyond it. The motion and its forces are only those within the cell. By the forces that set off that motion, the phonons' mean energy is 83 meV, and so the Huang–Rhys factor is 16. That makes the band 0.78 eV wide at half its height in the cold, and 0.81 eV at 300 K. The two states' parabolas cross 6.2 eV up, which is the classical barrier to capture without light. Any error in DD-RSH-CAM's gap passes into these energies. This capture is at the level (+1/0), 2.94 eV above the valence-band top and 7.05 eV below the conduction-band bottom. That isn't among the levels above, since the state at a charge of +1 misses being stable by 0.41 eV where it comes nearest. In that state, with one unpaired electron and 61% of the atoms' spin on one S, it has 4 Al at 2.12 to 2.29 Å, where O had 4 Al at 1.86 to 1.97 Å.", "At a charge of +6 the correction for the cell's size is 5.8 eV. It takes the charge as a point, and hasn't been tested here at so high a charge, so what rests on that state is less sure than usual.", "In the study in r²SCAN, the last hole at a charge of +6 is bound hardly more deeply, if at all, than one that traps itself in the perfect crystal, which gains 0.80 eV with its self-interaction avoided. So it may belong or pass to the host, and that charge may not be stable. In our tests on oxides of Zn, Cd or main-group metals, DD-RSH-CAM's gap was usually wider than the measured one, in nine of them by 0.7 eV on average. So this gap may be too wide, and levels may lie nearer one edge or both than is given.", "No charge more positive than +6 was calculated, though it may reach one, so a level may be missing, and the formation energy too high."]}, "run_times": ["HSE06 single point, with a search for lower states, in our DFT code, 2 runs (80 atoms): 71 to 145 s each on 8 vCPUs (AMD EPYC, Intel Xeon).", "HSE06 relaxation, with a search for lower states, in our DFT code, 4 runs (80 atoms): 60 to 860 s each on 8 vCPUs (AMD EPYC, Intel Xeon).", "HSE06 band edges of the host in our DFT code (10 atoms): 10 s on 16 vCPUs (AMD EPYC).", "HSE06 relaxation of the host's own cell in our DFT code (10 atoms): 27 s on 8 vCPUs (Intel Xeon).", "HSE06 band edges of the host in our DFT code (10 atoms): 23 s on 8 vCPUs (AMD EPYC).", "HSE06 relaxation, with a search for lower states, in our DFT code, 4 runs (80 atoms): 18 to 21 s each on one H200.", "DD-RSH-CAM single point, with a search for lower states, in our DFT code, 2 runs (80 atoms): 122 to 190 s each on 8 vCPUs (AMD EPYC, Intel Xeon).", "DD-RSH-CAM relaxation, with a search for lower states, in our DFT code, 4 runs (80 atoms): 142 to 1,033 s each on 8 vCPUs (AMD EPYC, Intel Xeon).", "DD-RSH-CAM band edges of the host in our DFT code (10 atoms): 16 s on 16 vCPUs (AMD EPYC).", "DD-RSH-CAM relaxation of the host's own cell in our DFT code (10 atoms): 128 s on 8 vCPUs (Intel Xeon).", "DD-RSH-CAM band edges of the host in our DFT code (10 atoms): 110 s on 8 vCPUs (Intel Xeon).", "DD-RSH-CAM relaxation, with a search for lower states, in our DFT code, 4 runs (80 atoms): 18 to 50 s each on one H200.", "HSE06 single point of a reference in our DFT code, 2 runs (2 to 32 atoms): 10 to 114 s each on 8 vCPUs (AMD EPYC).", "r²SCAN single point, with a search for lower states, in our DFT code, 4 runs (80 atoms): 42 to 101 s each on 8 vCPUs (Intel Xeon).", "r²SCAN single point of a reference in our DFT code, 2 runs (2 to 32 atoms): 9 to 12 s each on 8 vCPUs (AMD EPYC).", "G₀W₀ of the host in our DFT code (10 atoms): 29 s on 16 vCPUs (Intel Xeon).", "G₀W₀ of a doped supercell in our DFT code, 3 runs (80 atoms): 23 to 39 s each on 16 vCPUs (AMD EPYC, Intel Xeon)."]}